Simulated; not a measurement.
{"series": "Al0.67Sc0.33N with 4 Ca on cation sites and 4 X on cation sites, in a cell of 48 formula units, stress-free", "what_changes": "the element X", "about": "These values are gathered from the members' own records, and the series may have further members that aren't given here. A pair of members is compared in the methods that have both. The methods disagree on it if two put it in opposite orders, each by more than any stated margin, and it's otherwise too close to tell if one is within that margin. Signs are counted likewise. A percentage is null where the mean size is within the margin. Agreement between methods doesn't show that they're right.", "quantities": [{"quantity": "the rock salt phase's energy over the wurtzite phase's, in meV per formula unit", "methods_and_checks": ["DFT, from structures that the learned potential PET-MAD proposed. Each semilocal functional has its own relaxations, and any other method is a single point on those of r²SCAN+rVV10. Rock salt's cations are always quasi-random. The nearest checks against measurements follow, for r²SCAN+rVV10. The dopant's share past which rock salt is lower than wurtzite, against where it first appears in films: 33% off on 4 values (mark 25%). This missed our marks. It's 49% against 35 to 40% in AlScN, 37% against 58% in ZnMgO, and 19% against 30% in AlCrN."], "members": [{"member": "Ti", "r²SCAN+rVV10": 49.2, "r²SCAN": 94.3, "PBEsol": -11.1, "LDA": -38.6, "HSE06": 71.8}, {"member": "Hf", "r²SCAN+rVV10": 44.4, "r²SCAN": 90.3, "PBEsol": -13.5, "LDA": -37.1, "HSE06": 65.5}, {"member": "Si", "r²SCAN+rVV10": 174.0, "r²SCAN": 217.9, "PBEsol": 99.4, "LDA": 75.4, "HSE06": 190.5}], "agreement": {"margin": 2.0, "all methods": {"on_each_member's_sign": {"agree": 1, "disagree": 2}, "on_each_pair's_order": {"agree": 2, "disagree": 0, "too_close_to_tell": 1}}, "r²SCAN against r²SCAN+rVV10": {"on_each_member's_sign": {"agree": 3, "disagree": 0}, "on_each_pair's_order": {"agree": 3, "disagree": 0}, "mean_difference": 45.0, "mean_absolute_difference_as_percent_of_the_mean_size": 50.4, "mean_absolute_difference_in_changes_between_members_as_percent_of_their_mean_size": 1.5}, "PBEsol against r²SCAN+rVV10": {"on_each_member's_sign": {"agree": 1, "disagree": 2}, "on_each_pair's_order": {"agree": 3, "disagree": 0}, "mean_difference": -64.3, "mean_absolute_difference_as_percent_of_the_mean_size": 72.0, "mean_absolute_difference_in_changes_between_members_as_percent_of_their_mean_size": 12.9}, "LDA against r²SCAN+rVV10": {"on_each_member's_sign": {"agree": 1, "disagree": 2}, "on_each_pair's_order": {"agree": 2, "disagree": 0, "too_close_to_tell": 1}, "mean_difference": -89.3, "mean_absolute_difference_as_percent_of_the_mean_size": 100.1, "mean_absolute_difference_in_changes_between_members_as_percent_of_their_mean_size": 13.2}, "HSE06 against r²SCAN+rVV10": {"on_each_member's_sign": {"agree": 3, "disagree": 0}, "on_each_pair's_order": {"agree": 3, "disagree": 0}, "mean_difference": 20.1, "mean_absolute_difference_as_percent_of_the_mean_size": 22.5, "mean_absolute_difference_in_changes_between_members_as_percent_of_their_mean_size": 4.7}}}, {"quantity": "the wurtzite phase's gap, in eV", "methods_and_checks": ["DFT, from structures that the learned potential PET-MAD proposed. Each semilocal functional has its own relaxations, and any other method is a single point on those of r²SCAN+rVV10. The gap counts a defect's level. The nearest checks against measurements follow. The HSE06 gap, against AlScN, AlBN, AlYN and ZnMgO films: 12% off on 13 values (mark 10%); the changes are 39% off; 7 of 8 go the right way. This missed our marks."], "members": [{"member": "Ti", "r²SCAN+rVV10": 1.92, "r²SCAN": 1.93, "PBEsol": 1.68, "LDA": 1.7, "HSE06": 2.78}, {"member": "Hf", "r²SCAN+rVV10": 2.45, "r²SCAN": 2.47, "PBEsol": 2.11, "LDA": 2.03, "HSE06": 3.26}, {"member": "Si", "r²SCAN+rVV10": 2.54, "r²SCAN": 2.56, "PBEsol": 2.21, "LDA": 2.19, "HSE06": 3.45}], "agreement": {"margin": 0.03, "all methods": {"on_each_member's_sign": {"agree": 3, "disagree": 0}, "on_each_pair's_order": {"agree": 3, "disagree": 0}}, "r²SCAN against r²SCAN+rVV10": {"on_each_member's_sign": {"agree": 3, "disagree": 0}, "on_each_pair's_order": {"agree": 3, "disagree": 0}, "mean_difference": 0.0167, "mean_absolute_difference_as_percent_of_the_mean_size": 0.7, "mean_absolute_difference_in_changes_between_members_as_percent_of_their_mean_size": 1.6}, "PBEsol against r²SCAN+rVV10": {"on_each_member's_sign": {"agree": 3, "disagree": 0}, "on_each_pair's_order": {"agree": 3, "disagree": 0}, "mean_difference": -0.303, "mean_absolute_difference_as_percent_of_the_mean_size": 13.2, "mean_absolute_difference_in_changes_between_members_as_percent_of_their_mean_size": 16.1}, "LDA against r²SCAN+rVV10": {"on_each_member's_sign": {"agree": 3, "disagree": 0}, "on_each_pair's_order": {"agree": 3, "disagree": 0}, "mean_difference": -0.33, "mean_absolute_difference_as_percent_of_the_mean_size": 14.3, "mean_absolute_difference_in_changes_between_members_as_percent_of_their_mean_size": 32.3}, "HSE06 against r²SCAN+rVV10": {"on_each_member's_sign": {"agree": 3, "disagree": 0}, "on_each_pair's_order": {"agree": 3, "disagree": 0}, "mean_difference": 0.86, "mean_absolute_difference_as_percent_of_the_mean_size": 37.3, "mean_absolute_difference_in_changes_between_members_as_percent_of_their_mean_size": 16.1}}}, {"quantity": "the barrier to uniform reversal by the layered hexagonal structure, in meV per formula unit", "methods_and_checks": ["DFT, from structures that the learned potential PET-MAD proposed. Each semilocal functional has its own relaxations, and any other method is a single point on those of r²SCAN+rVV10. A barrier is its top over the starting state, so it leaves out the larger climb from any lower structure on the way. Barriers have no measured values. The nearest checks against measurements follow, for r²SCAN+rVV10. The steepest slope of a uniform reversal's energy against its polarisation, in stress-free cells, against alloy films' coercive fields: 4.0 times as large on 9 values (mark 50%). This missed our marks. In clamped AlScN it's 6 times. Films switch by nuclei and moving walls. That slope's relative changes, against those of coercive fields: the changes are 39% off; 12 of 14 go the right way. This met our marks."], "members": [{"member": "Ti", "note": "Its own record lists a doubt. In LDA, the reversed state of the route by the layered hexagonal structure flattened into the non-polar layered structure.", "r²SCAN+rVV10": 58.3, "r²SCAN": 67.8, "PBEsol": 32.8, "HSE06": 59.8}, {"member": "Hf", "note": "Its own record lists a doubt. In LDA the band by the layered hexagonal structure settled on another way than in r²SCAN+rVV10, so its top (17.9 meV per formula unit) isn't counted as this route's barrier.", "r²SCAN+rVV10": 52.7, "r²SCAN": 62.4, "PBEsol": 25.2, "HSE06": 52.5}, {"member": "Si", "r²SCAN+rVV10": 118.8, "r²SCAN": 124.3, "PBEsol": 83.0, "LDA": 75.2, "HSE06": 118.3}], "agreement": {"margin": 2.0, "all methods": {"on_each_member's_sign": {"agree": 3, "disagree": 0}, "on_each_pair's_order": {"agree": 3, "disagree": 0}}, "r²SCAN against r²SCAN+rVV10": {"on_each_member's_sign": {"agree": 3, "disagree": 0}, "on_each_pair's_order": {"agree": 3, "disagree": 0}, "mean_difference": 8.23, "mean_absolute_difference_as_percent_of_the_mean_size": 10.7, "mean_absolute_difference_in_changes_between_members_as_percent_of_their_mean_size": 6.4}, "PBEsol against r²SCAN+rVV10": {"on_each_member's_sign": {"agree": 3, "disagree": 0}, "on_each_pair's_order": {"agree": 3, "disagree": 0}, "mean_difference": -29.6, "mean_absolute_difference_as_percent_of_the_mean_size": 38.6, "mean_absolute_difference_in_changes_between_members_as_percent_of_their_mean_size": 15.6}, "HSE06 against r²SCAN+rVV10": {"on_each_member's_sign": {"agree": 3, "disagree": 0}, "on_each_pair's_order": {"agree": 3, "disagree": 0}, "mean_difference": 0.267, "mean_absolute_difference_as_percent_of_the_mean_size": 1.0, "mean_absolute_difference_in_changes_between_members_as_percent_of_their_mean_size": 3.0}}}, {"quantity": "the barrier on the lowest free path found, in meV per formula unit", "methods_and_checks": ["DFT, from structures that the learned potential PET-MAD proposed. Each semilocal functional has its own relaxations, and any other method is a single point on those of r²SCAN+rVV10. A barrier is its top over the starting state, so it leaves out the larger climb from any lower structure on the way. On a free path the rows of atoms needn't reverse in step, so its barrier depends on the cell's size. The main method is r²SCAN+rVV10. The other methods have only the saddle that is highest in the main one. Barriers have no measured values. The nearest checks against measurements follow, for r²SCAN+rVV10. The steepest slope of a uniform reversal's energy against its polarisation, in stress-free cells, against alloy films' coercive fields: 4.0 times as large on 9 values (mark 50%). This missed our marks. In clamped AlScN it's 6 times. Films switch by nuclei and moving walls. That slope's relative changes, against those of coercive fields: the changes are 39% off; 12 of 14 go the right way. This met our marks."], "members": [{"member": "Ti", "note": "Its own record lists a doubt. In LDA no saddle was found near the free path's top, so it has no value there.", "r²SCAN+rVV10": 47.9, "r²SCAN": 56.2, "PBEsol": 22.3, "HSE06": 49.3}, {"member": "Hf", "r²SCAN+rVV10": 38.1, "r²SCAN": 43.0, "PBEsol": 20.3, "LDA": 13.7, "HSE06": 37.6}, {"member": "Si", "r²SCAN+rVV10": 59.4, "r²SCAN": 57.5, "PBEsol": 55.9, "LDA": 54.1, "HSE06": 56.5}], "agreement": {"margin": 2.0, "all methods": {"on_each_member's_sign": {"agree": 3, "disagree": 0}, "on_each_pair's_order": {"agree": 1, "disagree": 0, "too_close_to_tell": 2}}, "r²SCAN against r²SCAN+rVV10": {"on_each_member's_sign": {"agree": 3, "disagree": 0}, "on_each_pair's_order": {"agree": 2, "disagree": 0, "too_close_to_tell": 1}, "mean_difference": 3.77, "mean_absolute_difference_as_percent_of_the_mean_size": 10.4, "mean_absolute_difference_in_changes_between_members_as_percent_of_their_mean_size": 47.9}, "PBEsol against r²SCAN+rVV10": {"on_each_member's_sign": {"agree": 3, "disagree": 0}, "on_each_pair's_order": {"agree": 2, "disagree": 0, "too_close_to_tell": 1}, "mean_difference": -15.6, "mean_absolute_difference_as_percent_of_the_mean_size": 32.3, "mean_absolute_difference_in_changes_between_members_as_percent_of_their_mean_size": 103.8}, "HSE06 against r²SCAN+rVV10": {"on_each_member's_sign": {"agree": 3, "disagree": 0}, "on_each_pair's_order": {"agree": 3, "disagree": 0}, "mean_difference": -0.667, "mean_absolute_difference_as_percent_of_the_mean_size": 3.3, "mean_absolute_difference_in_changes_between_members_as_percent_of_their_mean_size": 20.2}, "LDA against r²SCAN+rVV10": {"on_each_member's_sign": {"agree": 2, "disagree": 0}, "on_each_pair's_order": {"agree": 1, "disagree": 0}, "mean_difference": -14.8, "mean_absolute_difference_as_percent_of_the_mean_size": 30.5, "mean_absolute_difference_in_changes_between_members_as_percent_of_their_mean_size": 89.7}}}, {"quantity": "the polarisation that reverses by the layered hexagonal structure, in μC/cm²", "methods_and_checks": ["DFT, from structures that the learned potential PET-MAD proposed. Each semilocal functional has its own relaxations, and any other method is a single point on those of r²SCAN+rVV10. The nearest checks against measurements follow, for r²SCAN+rVV10. The polarisation, against the remanent one of AlScN, AlBN, AlYN, AlGdN, GaScN and ZnMgO films: 7% off on 15 values (mark 10%); the changes are 37% off; 6 of 6 go the right way. This met our marks."], "members": [{"member": "Ti", "note": "Its own record lists a doubt. In LDA, the reversed state of the route by the layered hexagonal structure flattened into the non-polar layered structure.", "r²SCAN+rVV10": 97.2, "r²SCAN": 99.2, "PBEsol": 91.6}, {"member": "Hf", "r²SCAN+rVV10": 89.5, "r²SCAN": 92.1, "PBEsol": 80.5, "LDA": 64.7}, {"member": "Si", "r²SCAN+rVV10": 108.3, "r²SCAN": 109.0, "PBEsol": 106.5, "LDA": 105.6}], "agreement": {"margin": 0.3, "all methods": {"on_each_member's_sign": {"agree": 3, "disagree": 0}, "on_each_pair's_order": {"agree": 3, "disagree": 0}}, "r²SCAN against r²SCAN+rVV10": {"on_each_member's_sign": {"agree": 3, "disagree": 0}, "on_each_pair's_order": {"agree": 3, "disagree": 0}, "mean_difference": 1.77, "mean_absolute_difference_as_percent_of_the_mean_size": 1.8, "mean_absolute_difference_in_changes_between_members_as_percent_of_their_mean_size": 10.1}, "PBEsol against r²SCAN+rVV10": {"on_each_member's_sign": {"agree": 3, "disagree": 0}, "on_each_pair's_order": {"agree": 3, "disagree": 0}, "mean_difference": -5.47, "mean_absolute_difference_as_percent_of_the_mean_size": 5.6, "mean_absolute_difference_in_changes_between_members_as_percent_of_their_mean_size": 38.3}, "LDA against r²SCAN+rVV10": {"on_each_member's_sign": {"agree": 2, "disagree": 0}, "on_each_pair's_order": {"agree": 1, "disagree": 0}, "mean_difference": -13.8, "mean_absolute_difference_as_percent_of_the_mean_size": 13.9, "mean_absolute_difference_in_changes_between_members_as_percent_of_their_mean_size": 117.6}}}]}